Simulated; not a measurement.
{"formula": "NdPt2", "space_group": "Fd-3m", "property": "electric field gradients and quadrupole couplings", "method": {"name": "r²SCAN", "program": "our DFT code", "known_error": "These runs use's own PAW data, which differ from the ground state's."}, "notes": ["The gradients are for atoms at rest. Vzz is the tensor's principal value of largest size.", "Spin–orbit coupling is left out, which can move the gradients at and beside Pt. In our tests it moved some heavy elements' by next to nothing, and Bi's in Bi₂Se₃ by over half.", "We haven't compared a gradient at Pt with measurement, so the known error doesn't cover it.", "In our tests on five metals of lanthanides with 4f in the core, each relaxed in both codes, our DFT code's and VASP's gradients at atoms other than the lanthanide and Pt differed by up to a quarter, and small ones and their asymmetries by more.", "The remaining notes are on the crystal's structure and ground state.", "Nd is calculated as trivalent, with its 4f electrons held in the core, so their moment and levels are left out. Its PAW file is pslibrary's, regenerated with an added f projector that was set by agreement with VASP.", "The ground state's values with spin–orbit coupling are our DFT code's without it, plus the changes that VASP finds in r²SCAN, since our DFT code can't add it with our PAW files that hold 4f electrons in the core."], "values": {"sites": {"Nd": {"Vzz_1e21_V_per_m2": 0.0}, "Pt": {"Vzz_1e21_V_per_m2": -22.8, "asymmetry": 0.0, "Vzz_axis": "along ⟨111⟩"}}}, "structure": {"origin_choice": 2, "cell": {"a": 7.757}, "sites": [["Nd", "8a", 0.125, 0.125, 0.125], ["Pt", "16d", 0.5, 0.5, 0.5]], "relaxed_in": "r²SCAN", "starting_structure": "a measured one from the Crystallography Open Database"}, "ground_state": {"method": "r²SCAN", "program": "our DFT code", "energy_above_hull_meV_per_atom": 0, "magnetic_order_without_4f_moments": "none"}, "notes_on_the_results": {"notes": ["Among the atoms of Pt, Vzz lies along 4 different directions.", "By Löwdin's projections in our DFT code, Pt's d orbitals hold 8.96 electrons, and dxy + dx²−y² − (dxz + dyz)/2 − dz² is +0.10, with z along the axis of Vzz. These counts move charge from anions to cations, so they compare only between sites with like neighbours, and to about 0.03 electron. A positive imbalance makes Vzz more positive, but uneven p orbitals, which aren't counted, often outweigh it.", "The gradient at Pt is what is left of large parts that cancel."]}, "run_times": {"this_property": ["Our DFT code, r²SCAN single point with electric field gradients (6 atoms, 15×15×15 k-mesh): 39 s on 4 vCPUs (Intel Xeon).", "Our DFT code, r²SCAN single point with electric field gradients on a coarser k-mesh as a check (6 atoms, 12×12×12 k-mesh): 11 s on 4 vCPUs (Intel Xeon).", "Our DFT code, r²SCAN single point (6 atoms, 9×9×9 k-mesh): 8 s on 4 vCPUs (AMD EPYC).", "Together these used 3.9 vCPU-minutes."]}}